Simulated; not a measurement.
{"formula": "Ca2Ni", "space_group": "Cmcm", "property": "plasma frequency and Fermi velocity", "method": {"name": "r²SCAN", "program": "The DFT code and BoltzTraP2 26.3.1", "known_error": "In our tests on 28 metals, its plasma frequencies missed the measured ones by 13% in the median and were mostly too high, most of all in the magnets Fe and FeSn, at 1.7 and 2.6 times the measured."}, "notes": ["BoltzTraP2 interpolated the bands from 3360 irreducible k-points. The sums over the Fermi surface are at 300 K, without spin–orbit coupling. The plasma frequency is Drude's, unscreened. All electrons are taken to have one mean free path λ, which isn't calculated. Correlations that make electrons heavier are left out.", "These are the figures of the magnetic order that is given, and can change much with that order."], "caution": "The crystal's structure or ground state is in some doubt; see the notes after the results.", "structure": {"cell": {"a": 4.228, "b": 19.945, "c": 4.032}, "sites": [["Ca", "4c", 0, 0.0708, 0.25], ["Ca", "4c", 0, 0.3144, 0.25], ["Ni", "4c", 0, 0.4725, 0.25]], "relaxed_in": "r²SCAN", "starting_structure": "a calculated one from the Alexandria database"}, "values": {"plasma_frequency_eV": 2.43, "rms_fermi_velocity_1e5_m_per_s": 3.28, "resistivity_times_mean_free_path_1e-16_ohm_m2": 29.8, "lowest_plasma_frequency_eV": 2.25, "highest_plasma_frequency_eV": 2.68, "resistivity_times_mean_free_path_along_best_axis_1e-16_ohm_m2": 22.4, "resistivity_times_mean_free_path_along_worst_axis_1e-16_ohm_m2": 37.0}, "ground_state": {"method": "r²SCAN", "program": "dft", "energy_above_hull_meV_per_atom": 39, "magnetic_order": "antiferromagnetic", "kind_of_order_is_decided_in_this_method": false}, "notes_on_the_results": {"notes": ["The plasma frequency is 2.68 eV along c, 2.34 along b and 2.25 along a, with a root mean square of 2.43. On their own k-mesh, these sums have 0.60 states per eV and atom at the Fermi level.", "The resistivity times λ is 22.4 × 10⁻¹⁶ Ω m² along c, 34.5 along b and 37.0 along a, with a harmonic mean of 29.8.", "The remaining notes are on the crystal's structure and ground state.", "Another structure of this formula, one from OQMD in space group Pnma, lies 31 meV per atom below the crystal.", "The magnetic order is undecided, since the lowest states are too close to rank with confidence. Only some starts reach its moments, and DFT often gives such a metal moments that the real one lacks, so this one's may not be real."]}, "run_times": {"this_property": ["r²SCAN single point with band energies, 15 runs (12 atoms, 280 k-points, spin-polarised): from 50 s to 2.8 min (both of those: bands at 560 k-points) on 16 vCPUs, summing to 24 min.", "BoltzTraP2, band interpolation and Boltzmann transport, 4 runs (12 atoms): from 5 s (16 bands, 64 irreducible k-points) to 15 s (18 bands, 1,200 irreducible k-points) on 4 vCPUs (AMD EPYC), summing to 32 s.", "BoltzTraP2, band interpolation and Boltzmann transport (12 atoms, 18 bands, 3,360 irreducible k-points): 35 s on 32 vCPUs (AMD EPYC).", "Together these used 6.9 vCPU-hours."]}}